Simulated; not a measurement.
{"molecule": "CrO", "what": "The cross section and rate for the ionisation of chromium monoxide by electrons, with its polarisability, in the gas", "formula": "CrO", "about": "Each species is calculated as one molecule in vacuum, in its lowest form found. Molecules are chosen to fill series, and some have never been made.", "series": ["The ions of MO, in the gas", "The ions of CrOₙ, in the gas", "The ions of CrOFₙ, in the gas", "The ions of CrOClₙ, in the gas", "The ions of CrOBrₙ, in the gas", "The ions of CrO(OH)ₙ, in the gas"], "method": {"structure": "The lowest form found of the neutral, a quintet, from starts that the learned potential OrbMol-v2 proposed. It was relaxed in ωB97X-D3(BJ), in PySCF.", "cross_section": "The binary-encounter-Bethe (BEB) model of Kim and Rudd (Phys. Rev. A 50, 3954), a formula with no fitted constant, on the binding and kinetic energies of Hartree–Fock orbitals from PySCF 2.15.1. Those are in def2-TZVP. The level with the largest share (89%) of the orbital that ωB97X-D3(BJ)'s ion lacks is moved to ωB97M-V's vertical ionisation energy, as is any that lies above that, and the others keep Hartree–Fock's energies, which are often too deep. The rates depend strongly on those levels, so they're rougher than the peak. It's the total over all the ions that a collision gives, but leaves out excitation followed by autoionisation. Orbitals of like energies are listed together. Atoms beyond Ne have that basis uncontracted, and SBKJC core potentials, after Huo and Kim (Chem. Phys. Lett. 319, 576). Ionisation from those cores is left out.", "on_G₀W₀'s_levels": "The same sum, on ωB97X-D3(BJ)'s orbitals in that basis, with their binding energies from PySCF's G₀W₀ (density-fitted, by analytic continuation), and with no level moved. Each estimates a band of the photoelectron spectrum, without spin–orbit coupling, though beyond about 20 eV a real band often breaks up into satellites. Levels that DFT puts deeper than 40 eV only keep DFT's energies, and are marked so. A level's make-up is Löwdin's, in the free atoms' orbitals. Each spin has levels of its own, which only roughly stand for the ion's multiplets.", "dipole_and_polarisability": "ωB97M-V without its VV10 term, in PySCF, with all electrons in x2c-TZVPPall and diffuse functions. The polarisability is the electronic part alone, from the dipole in small static fields."}, "checks_against_measurements": ["On 1 measured peak cross section of a transition metal's compound, BEB on Hartree–Fock's levels is off by 0.30 Å² (2.0%), but that is too few to judge. BEB on G₀W₀'s levels is off by 9.7%.", "The rates, and the cross sections away from the peak, aren't checked.", "On 23 measured first photoelectron bands of transition metals' compounds (mostly closed shells), G₀W₀ is off by a mean of 0.25 eV (2.6%) and at most 0.7 eV, which passes the limit of 5% that was set beforehand. Their deeper levels aren't checked.", "On 16 measured polarisabilities (of hydrides, halides, three metallocenes and OsO4), ωB97M-V is off by a mean of 0.31 Å³ (3.6%), which passes the limit of 6% that was set beforehand, as do its trends. It had no case like this one, so this counts as unchecked."], "doubts": ["Some of these results are doubtful; see the notes after them."], "vertical_ionisation_energy_eV": {"ωB97M-V": 8.04, "PBE0-D3(BJ)": 8.24, "r²SCAN-D4": 8.43, "B2GP-PLYP-D3(BJ)": 8.27, "CCSD(T)": 8.14}, "Hartree–Fock_orbitals_[binding_eV,kinetic_eV,electrons]": [[7.3, 18.0, 1, "moved to the ionisation energy"], [10.8, 97.9, 1], [13.3, 139.2, 2], [13.6, 81.2, 1], [13.7, 131.3, 1], [14.1, 61.4, 1], [14.8, 73.2, 1], [15.9, 107.3, 1], [16.4, 64.7, 1], [30.9, 82.0, 1], [34.9, 87.4, 1], [54.2, 82.7, 2], [56.5, 80.2, 1], [65.6, 83.4, 3], [90.8, 45.2, 1], [99.7, 45.6, 1], [558.9, 794.5, 2]], "BEB_cross_section_Å²": {"10 eV": 0.309, "12 eV": 0.627, "15 eV": 1.13, "20 eV": 2.12, "30 eV": 3.38, "50 eV": 4.41, "70 eV": 4.72, "100 eV": 4.76, "200 eV": 4.11, "500 eV": 2.65, "1000 eV": 1.68}, "its_peak": {"eV": 87, "Å²": 4.78}, "BEB_rate_coefficient_for_Maxwellian_electrons_m³_per_s": {"kT = 2 eV": {"value": 3.3e-16, "with_the_methods'_highest_and_lowest_ionisation_energies": [2.6e-16, 3.3e-16]}, "kT = 3 eV": {"value": 1.8e-15, "with_the_methods'_highest_and_lowest_ionisation_energies": [1.5e-15, 1.8e-15]}, "kT = 5 eV": {"value": 8.8e-15, "with_the_methods'_highest_and_lowest_ionisation_energies": [7.9e-15, 8.8e-15]}, "kT = 10 eV": {"value": 3.7e-14, "with_the_methods'_highest_and_lowest_ionisation_energies": [3.5e-14, 3.7e-14]}}, "on_G₀W₀'s_levels": {"G₀W₀_levels_[binding_eV,kinetic_eV,electrons,make-up]": [[8.1, 36.2, 1, "63% Cr 4s"], [8.2, 107.1, 1, "53% O 2p, 39% Cr 3d"], [10.2, 142.6, 2, "96% Cr 3d"], [11.0, 63.2, 1, "84% O 2p"], [11.4, 80.0, 1, "56% O 2p, 42% Cr 3d"], [11.7, 64.6, 1, "84% O 2p"], [11.8, 78.7, 1, "80% O 2p"], [12.1, 99.5, 1, "53% O 2p, 38% Cr 3d"], [12.3, 95.3, 1, "55% Cr 3d, 43% O 2p"], [26.5, 85.0, 1, "86% O 2s"], [27.2, 86.4, 1, "87% O 2s"], [50.3, 82.8, 2, "100% Cr 3p", "DFT's"], [51.9, 80.9, 1, "97% Cr 3p", "DFT's"], [55.2, 83.3, 3, "99% Cr 3p", "DFT's"], [81.0, 45.1, 1, "99% Cr 3s", "DFT's"], [85.1, 45.6, 1, "99% Cr 3s", "DFT's"], [522.0, 793.9, 2, "100% O 1s", "DFT's"]], "BEB_cross_section_Å²": {"10 eV": 0.272, "12 eV": 0.694, "15 eV": 1.63, "20 eV": 2.9, "30 eV": 4.44, "50 eV": 5.73, "70 eV": 6.13, "100 eV": 6.17, "200 eV": 5.3, "500 eV": 3.37, "1000 eV": 2.12}, "its_peak": {"eV": 86, "Å²": 6.2}, "BEB_rate_coefficient_for_Maxwellian_electrons_m³_per_s": {"kT = 2 eV": 3.7e-16, "kT = 3 eV": 2.3e-15, "kT = 5 eV": 1.2e-14, "kT = 10 eV": 4.9e-14}, "agreement": "Its first level, at 8.11 eV, is 1% above ωB97M-V's vertical ionisation energy without its spin–orbit shift. Its peak is 30% above that on Hartree–Fock's levels, and its rate at kT = 3 eV is 25% above theirs."}, "in_ωB97M-V": {"dipole_moment_D": 4.42, "mean_polarisability_Å³": 9.57}, "atoms_in_ωB97X-D3(BJ)_Å": "Cr 0.000 0.000 0.000; O -1.261 0.453 0.869", "notes_on_the_results": {"doubts": ["In the reference determinant of B2GP-PLYP-D3(BJ), CrO is a mixture of spins (⟨S²⟩ is 6.56, against 6.00 for a pure quintet), which makes B2GP-PLYP-D3(BJ) less sure.", "In the reference determinant of CCSD(T), CrO⁺ at the neutral's structure is a mixture of spins (⟨S²⟩ is 4.36, against 3.75 for a pure quartet), which makes CCSD(T) and B2GP-PLYP-D3(BJ) less sure."]}, "run_times": ["ωB97X-D3(BJ) relaxations of a neutral species, with its vibrations, and its single points in four functionals and with spin–orbit coupling, and its ions at that structure, its Hartree–Fock orbitals and its dipole in small fields, in PySCF (2 atoms): 220 s on 4 vCPUs (AMD EPYC).", "ωB97X-D3(BJ) single points of a neutral and its cation, with the neutral's Hartree–Fock orbitals and G0W0 levels, in PySCF (2 atoms): 29 s on 4 vCPUs (AMD EPYC)."]}